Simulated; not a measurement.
{"formula": "BaPd2Sb2", "space_group": "P4/nmm", "property": "surface energy and work function", "of": {"face": "(1 0 0)", "termination": "BaPd2Sb2, with BaPd2Sb2 at 2.39 Å beneath it as cut"}, "method": {"name": "r²SCAN on a slab", "program": "dft", "known_error": "In our r²SCAN tests, work functions were 0.2 eV too low on average and up to 0.7 (37 faces of 16 crystals), and five elements' mean surface energies within 21% of measurement; compounds' are untested."}, "notes": ["The surface stress is rough: in our test on one face of a metal, it went from 0.8 to 1.9 N/m with the mesh and the thickness.", "The cut breaks 11.7 Ba–Pd (3.55 to 3.66 Å), 11.7 Ba–Sb (3.62 to 3.65 Å) and 7.8 Pd–Sb (2.73 Å) bonds per nm², for the two new faces together.", "The slab is bare and stoichiometric. A learned potential (PET-OMat) chose its cut and starting positions, from which r²SCAN relaxed it. A reconstruction may have been missed, and no other thickness was tried.", "The values leave out spin–orbit coupling."], "values": {"surface_energy_J_per_m2": 0.66, "work_function_eV": 3.83, "tensile_surface_stress_averaged_over_directions_N_per_m": 1.6, "outer_atoms_move_out_from_slab_middle_A": {"Ba": 0.01, "Pd": {"least": -0.44, "greatest": -0.12}, "Sb": 0.12}}, "structure": {"origin_choice": 2, "cell": {"a": 4.771, "c": 10.791}, "sites": [["Ba", "2c", 0.25, 0.25, 0.2442], ["Pd", "2a", 0.75, 0.25, 0], ["Pd", "2c", 0.25, 0.25, 0.6231], ["Sb", "2b", 0.75, 0.25, 0.5], ["Sb", "2c", 0.25, 0.25, 0.8773]], "relaxed_in": "r²SCAN", "starting_structure": "a calculated one from the Materials Project", "slab": {"atoms": 30, "thickness_A": 14.3, "surface_cell": {"a": 4.77, "b": 10.79, "gamma": 90.0}}}, "ground_state": {"method": "r²SCAN", "program": "dft", "energy_above_hull_meV_per_atom": 0, "magnetic_order": "none"}, "run_times": {"this_property": ["The learned potential PET-OMat, first guess at the structure, which DFT may not use (10 atoms): 11 s on 4 vCPUs (AMD EPYC).", "The learned potential PET-OMat, screening and relaxations of candidate slabs, 4 runs (at most 112 atoms): from 26 s (1 face) to 5.3 min (13 faces) on 16 vCPUs, summing to 7.7 min.", "r²SCAN relaxation in a fixed cell, 5 runs (cell with vacuum): from 20 s (10 atoms, 64 k-points, 5 steps) to 80 s (30 atoms, 32 k-points, 6 steps) on 16 vCPUs (AMD EPYC), summing to 4.2 min.", "r²SCAN single point, 8 runs: from 19 s (10 atoms, 1,008 k-points) to 80 s (30 atoms, 72 k-points, cell with vacuum) on 16 vCPUs (AMD EPYC), summing to 5.4 min.", "r²SCAN single point (10 atoms, 144 k-points, cell with vacuum): 31 s on 4 vCPUs (AMD EPYC).", "Together these used 4.7 vCPU-hours.", "These runs were for 5 cuts of its faces together."]}}